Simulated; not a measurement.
{"material": "Ga(010) on SiO₂(100) (rutile structure)", "family": "metal films on oxides and halides", "design": {"metal": "Ga(010)", "substrate": "r-SiO2(100)"}, "interface": "Ga(010) on SiO₂(100) (rutile structure)", "metal_structure": "α-gallium", "model": "A clean film on a clean face, at 0 K. It is strained to a common cell with at least six of its atoms to a layer, and never to a smaller one or a multiple of that, even where the two lattices match, so it usually meets the face at many different sites. The work of adhesion is the work to part them, or twice the metal's surface energy if that is less. The contact angle follows from it by the Young–Dupré equation.", "method": "r²SCAN+rVV10 with PAW at 450 eV, in the DFT code. The learned potential PET-MAD searched for the face's reconstruction and the film's placing, and DFT relaxed the lowest that it found, with the ceramic's lower half held and the film's outer layers rigid. There is no dipole correction. Each material's crystal and surface energy, and an insulator's band edges, were calculated once beforehand, and aren't among this design's timed runs.", "check_against_measurements": {"summary": "The work of adhesion was compared with published wetting, mostly read at second hand (Harding 1970, Ogino 1973, Li 1992, Gladkikh 2015, and others). Nearly all is of liquid drops, whose works were divided by 0.78, the median ratio of the liquids' measured tensions to the calculated surface energies. On 46 pairs, changes were 0.73 J/m² off, against 0.84 for predicting none, but changes of substrate alone were no better than predicting none, and Fe, Co and Ni on silica came out about 1 J/m² too low. So the least change is supported only for a change of metal. A single contact angle, fitted to all pairs, does better, at 0.60. Pairs that reacted in the laboratory were left out, though some are allowed here, such as Ti on MgO. The angle was not scored, and the height and the barrier are unchecked. Three pairs that were found later, on Y₂O₃ and BaTiO₃, were missed by 0.4 to 0.6 J/m², and leave those figures nearly as they are. Only 16 of the listed crystals were compared, so the rest are unchecked, as are films of Sb, Bi and compounds.", "properties": {"work of adhesion": {"bar": "missed, with an error in a change of 0.73 J/m² where at most 0.45 was allowed, and 73% of signs right where 80% were needed", "least_change_taken_as_resolved": "0.8 J/m²"}}, "failed": {"a work of adhesion's change between two substrates": "an error in a change of 0.68 J/m², against a bar of 0.45 and 0.60 for predicting no change"}}, "caution": "Some of these results are doubtful; see the notes after them.", "work_of_adhesion_J_per_m2": 0.22, "work_to_part_J_per_m2": 0.22, "work_to_part_before_sides_relax_J_per_m2": 0.22, "work_to_part_by_PET_MAD_J_per_m2": 0.27, "given_back_as_sides_relax_J_per_m2": {"film": 0.0, "ceramic": 0.0}, "contact_angle_degrees": 147, "metal_surface_energy_J_per_m2": 1.32, "ceramic_surface_energy_mean_of_both_faces_J_per_m2": 1.63, "in_the_top_angstrom_of_a_cell_of_the_bare_face": "1 O and 1 Si", "area_angstrom2": 111.4, "film_principal_strains": [-0.0192, -0.0551], "angle_as_laid_between_film_shortest_in_plane_bond_and_face_shortest_repeat_degrees": 15.6, "k_mesh": [3, 2, 1], "electron_barrier_with_HSE06_edges_eV": 2.4, "ceramic_HSE06_gap_on_its_mesh_eV": 7.74, "barrier_range_over_the_middle_atoms_eV": 0.06, "barrier_definition": "The bulk's HSE06 conduction edge, lined up on the electrostatic potential at the slab's middle atoms, less the slab's r²SCAN+rVV10 Fermi level. The range is the span of those atoms' line-ups. That span is between single sites of a thin, relaxed slab, and isn't the mean's error. In 173 test designs the innermost atoms alone moved the mean by at most about 0.25 eV.", "bulk_HSE06_and_r2SCAN_edges_seconds_on_16_CPUs": 4, "crystals": ["SiO₂ is indexed in P42/mnm, with a = 4.175 Å, c = 2.668 Å, as DFT relaxed it. It started from the Crystallography Open Database's entry 9005796, which PET-MAD relaxed first.", "Ga is indexed in Cmce, with a = 4.461 Å, b = 7.564 Å, c = 4.491 Å, as DFT relaxed it."], "structure_relaxed_by_PET_MAD": {"cell_angstrom": [[-8.351, 2.668, 0.0], [0.0, -13.34, 0.0], [0.0, 0.0, 31.84]], "elements": ["O", "O", "O", "O", "O", "O", "O", "O", "O", "O", "Si", "Si", "Si", "Si", "Si", "Si", "Si", "Si", "Si", "Si", "O", "O", "O", "O", "O", "O", "O", "O", "O", "O", "O", "O", "O", "O", "O", "O", "O", "O", "O", "O", "Si", "Si", "Si", "Si", "Si", "Si", "Si", "Si", "Si", "Si", "O", "O", "O", "O", "O", "O", "O", "O", "O", "O", "O", "O", "O", "O", "O", "O", "O", "O", "O", "O", "Si", "Si", "Si", "Si", "Si", "Si", "Si", "Si", "Si", "Si", "O", "O", "O", "O", "O", "O", "O", "O", "O", "O", "O", "O", "O", "O", "O", "O", "O", "O", "O", "O", "Si", "Si", "Si", "Si", "Si", "Si", "Si", "Si", "Si", "Si", "O", "O", "O", "O", "O", "O", "O", "O", "O", "O", "Ga", "Ga", "Ga", "Ga", "Ga", "Ga", "Ga", "Ga", "Ga", "Ga", "Ga", "Ga", "Ga", "Ga", "Ga", "Ga", "Ga", "Ga", "Ga", "Ga", "Ga", "Ga", "Ga", "Ga", "Ga", "Ga", "Ga", "Ga", "Ga", "Ga", "Ga", "Ga", "Ga", "Ga", "Ga", "Ga", "Ga", "Ga", "Ga", "Ga", "Ga", "Ga", "Ga", "Ga", "Ga", "Ga", "Ga", "Ga", "Ga", "Ga", "Ga", "Ga", "Ga", "Ga", "Ga", "Ga", "Ga", "Ga", "Ga", "Ga", "Ga", "Ga", "Ga", "Ga", "Ga", "Ga", "Ga", "Ga", "Ga", "Ga", "Ga", "Ga"], "positions_angstrom": [[-3.599, -9.339, 5.5], [-7.774, -9.339, 5.5], [-3.599, -6.671, 5.5], [-7.774, -6.671, 5.5], [-3.599, -4.003, 5.5], [-7.774, -4.003, 5.5], [-3.599, -1.336, 5.5], [-7.774, -1.336, 5.5], [-3.599, -12.007, 5.5], [-7.774, 1.332, 5.5], [-8.251, -8.005, 6.406], [-4.075, -10.673, 6.406], [-8.251, -5.337, 6.406], [-4.075, -8.005, 6.406], [-8.251, -2.669, 6.406], [-4.075, -5.337, 6.406], [-8.251, -0.002, 6.406], [-4.075, -2.669, 6.406], [-8.251, -10.673, 6.406], [-4.075, -0.002, 6.406], [-0.924, -9.338, 7.15], [-5.099, -9.338, 7.15], [-0.924, -6.67, 7.15], [-5.099, -6.67, 7.15], [-0.924, -4.002, 7.15], [-5.099, -4.002, 7.15], [-0.924, -1.334, 7.15], [-5.099, -1.334, 7.15], [-0.924, -12.006, 7.15], [-5.099, 1.333, 7.15], [-2.939, -10.672, 7.694], [-7.115, -10.672, 7.694], [-2.939, -8.004, 7.694], [-7.115, -8.004, 7.694], [-2.939, -5.336, 7.694], [-7.115, -5.336, 7.694], [-2.939, -2.668, 7.694], [-7.115, -2.668, 7.694], [-2.939, -0.001, 7.694], [-7.115, -0.001, 7.694], [-2.08, -9.338, 8.477], [-6.256, -9.338, 8.477], [-2.08, -6.67, 8.477], [-6.256, -6.67, 8.477], [-2.08, -4.002, 8.477], [-6.256, -4.002, 8.477], [-2.08, -1.334, 8.477], [-6.256, -1.334, 8.477], [-2.08, -12.006, 8.477], [-6.256, 1.334, 8.477], [-1.277, -10.672, 9.29], [-5.452, -10.672, 9.29], [-1.277, -8.004, 9.29], [-5.452, -8.004, 9.29], [-1.277, -5.336, 9.29], [-5.452, -5.336, 9.29], [-1.277, -2.668, 9.29], [-5.452, -2.668, 9.29], [-1.277, -0.0, 9.29], [-5.452, 0.0, 9.29], [-3.363, -9.337, 9.795], [-7.541, -9.338, 9.795], [-3.364, -6.67, 9.796], [-7.54, -6.67, 9.795], [-3.364, -4.002, 9.796], [-7.539, -4.002, 9.793], [-3.363, -1.335, 9.794], [-7.539, -1.335, 9.791], [-3.363, -12.006, 9.792], [-7.54, 1.334, 9.792], [-8.359, -8.003, 10.577], [-4.181, -10.67, 10.573], [-8.358, -5.337, 10.576], [-4.182, -8.003, 10.578], [-8.359, -2.67, 10.572], [-4.184, -5.337, 10.577], [-8.36, -0.002, 10.568], [-4.186, -2.67, 10.572], [-8.36, -10.671, 10.571], [-4.183, 0.0, 10.569], [-0.871, -9.34, 11.38], [-5.046, -9.337, 11.378], [-0.87, -6.67, 11.377], [-5.046, -6.669, 11.382], [-0.871, -4.003, 11.373], [-5.045, -4.0, 11.381], [-0.872, -1.335, 11.375], [-5.046, -1.332, 11.376], [-0.872, -12.009, 11.382], [-5.047, 1.334, 11.372], [-3.034, -10.674, 11.934], [-7.209, -10.672, 11.929], [-3.029, -8.005, 11.938], [-7.206, -8.004, 11.936], [-3.03, -5.336, 11.936], [-7.205, -5.333, 11.935], [-3.031, -2.668, 11.934], [-7.206, -2.666, 11.931], [-3.031, 0.0, 11.929], [-7.209, -0.0, 11.928], [-2.009, -9.339, 12.656], [-6.188, -9.331, 12.647], [-2.006, -6.673, 12.653], [-6.187, -6.663, 12.657], [-2.011, -4.016, 12.644], [-6.186, -4.002, 12.655], [-2.022, -1.341, 12.632], [-6.193, -1.337, 12.639], [-2.019, -12.002, 12.649], [-6.194, 1.343, 12.632], [-1.535, -10.678, 13.589], [-5.71, -10.672, 13.578], [-1.522, -8.006, 13.585], [-5.71, -8.002, 13.591], [-1.524, -5.338, 13.585], [-5.708, -5.332, 13.593], [-1.528, -2.675, 13.577], [-5.709, -2.66, 13.587], [-1.554, -0.014, 13.595], [-5.714, 0.009, 13.577], [-5.743, -10.467, 16.705], [-10.167, -9.143, 17.152], [-8.763, -13.413, 16.25], [-12.859, -12.123, 16.426], [-9.319, -18.276, 16.814], [-5.228, -19.64, 17.804], [-10.381, -11.523, 16.254], [-6.255, -13.008, 16.336], [-9.567, -15.658, 17.21], [-5.467, -16.845, 17.643], [-11.39, -20.036, 16.745], [-6.749, -21.324, 16.512], [-3.941, -11.264, 18.668], [-7.797, -9.607, 18.569], [-5.823, -14.253, 18.857], [-9.972, -13.286, 18.732], [-7.385, -18.672, 18.734], [-11.237, -17.875, 18.655], [-7.521, -12.226, 18.596], [-11.578, -11.16, 18.677], [-7.688, -16.099, 18.794], [-11.756, -15.24, 18.757], [-9.238, -20.546, 18.664], [-5.092, -22.174, 18.78], [-7.14, -12.265, 21.134], [-11.316, -10.931, 21.134], [-8.532, -16.267, 21.134], [-4.357, -17.6, 21.134], [-9.924, -20.268, 21.134], [-5.749, -21.602, 21.134], [-7.822, -9.824, 21.134], [-11.998, -8.49, 21.134], [-9.214, -13.826, 21.134], [-5.039, -15.16, 21.134], [-10.606, -17.827, 21.134], [-6.43, -19.161, 21.134], [-5.053, -12.932, 22.558], [-9.228, -11.598, 22.558], [-6.444, -16.934, 22.558], [-10.62, -15.6, 22.558], [-7.836, -20.935, 22.558], [-12.012, -19.601, 22.558], [-5.734, -10.491, 22.558], [-9.91, -9.157, 22.558], [-7.126, -14.492, 22.558], [-11.302, -13.158, 22.558], [-8.518, -18.494, 22.558], [-4.343, -19.828, 22.558], [-6.444, -10.264, 24.915], [-10.62, -8.93, 24.915], [-7.836, -14.266, 24.915], [-12.012, -12.932, 24.915], [-9.228, -18.268, 24.915], [-5.053, -19.602, 24.915], [-8.518, -11.824, 24.915], [-4.343, -13.158, 24.915], [-9.91, -15.826, 24.915], [-5.734, -17.16, 24.915], [-11.302, -19.828, 24.915], [-7.126, -21.162, 24.915], [-4.357, -10.931, 26.34], [-8.532, -9.597, 26.34], [-5.749, -14.933, 26.34], [-9.924, -13.599, 26.34], [-7.14, -18.934, 26.34], [-11.316, -17.601, 26.34], [-6.43, -12.492, 26.34], [-10.606, -11.158, 26.34], [-7.822, -16.493, 26.34], [-11.998, -15.159, 26.34], [-9.214, -20.495, 26.34], [-5.039, -21.829, 26.34]]}, "structure_relaxed_by_DFT": {"cell_angstrom": [[-8.351, 2.668, 0.0], [0.0, -13.34, 0.0], [0.0, 0.0, 31.84]], "elements": ["O", "O", "O", "O", "O", "O", "O", "O", "O", "O", "Si", "Si", "Si", "Si", "Si", "Si", "Si", "Si", "Si", "Si", "O", "O", "O", "O", "O", "O", "O", "O", "O", "O", "O", "O", "O", "O", "O", "O", "O", "O", "O", "O", "Si", "Si", "Si", "Si", "Si", "Si", "Si", "Si", "Si", "Si", "O", "O", "O", "O", "O", "O", "O", "O", "O", "O", "O", "O", "O", "O", "O", "O", "O", "O", "O", "O", "Si", "Si", "Si", "Si", "Si", "Si", "Si", "Si", "Si", "Si", "O", "O", "O", "O", "O", "O", "O", "O", "O", "O", "O", "O", "O", "O", "O", "O", "O", "O", "O", "O", "Si", "Si", "Si", "Si", "Si", "Si", "Si", "Si", "Si", "Si", "O", "O", "O", "O", "O", "O", "O", "O", "O", "O", "Ga", "Ga", "Ga", "Ga", "Ga", "Ga", "Ga", "Ga", "Ga", "Ga", "Ga", "Ga", "Ga", "Ga", "Ga", "Ga", "Ga", "Ga", "Ga", "Ga", "Ga", "Ga", "Ga", "Ga", "Ga", "Ga", "Ga", "Ga", "Ga", "Ga", "Ga", "Ga", "Ga", "Ga", "Ga", "Ga", "Ga", "Ga", "Ga", "Ga", "Ga", "Ga", "Ga", "Ga", "Ga", "Ga", "Ga", "Ga", "Ga", "Ga", "Ga", "Ga", "Ga", "Ga", "Ga", "Ga", "Ga", "Ga", "Ga", "Ga", "Ga", "Ga", "Ga", "Ga", "Ga", "Ga", "Ga", "Ga", "Ga", "Ga", "Ga", "Ga"], "positions_angstrom": [[-3.599, -9.339, 5.5], [-7.774, -9.339, 5.5], [-3.599, -6.671, 5.5], [-7.774, -6.671, 5.5], [-3.599, -4.003, 5.5], [-7.774, -4.003, 5.5], [-3.599, -1.336, 5.5], [-7.774, -1.336, 5.5], [-3.599, -12.007, 5.5], [-7.774, 1.332, 5.5], [-8.251, -8.005, 6.406], [-4.075, -10.673, 6.406], [-8.251, -5.337, 6.406], [-4.075, -8.005, 6.406], [-8.251, -2.669, 6.406], [-4.075, -5.337, 6.406], [-8.251, -0.002, 6.406], [-4.075, -2.669, 6.406], [-8.251, -10.673, 6.406], [-4.075, -0.002, 6.406], [-0.924, -9.338, 7.15], [-5.099, -9.338, 7.15], [-0.924, -6.67, 7.15], [-5.099, -6.67, 7.15], [-0.924, -4.002, 7.15], [-5.099, -4.002, 7.15], [-0.924, -1.334, 7.15], [-5.099, -1.334, 7.15], [-0.924, -12.006, 7.15], [-5.099, 1.333, 7.15], [-2.939, -10.672, 7.694], [-7.115, -10.672, 7.694], [-2.939, -8.004, 7.694], [-7.115, -8.004, 7.694], [-2.939, -5.336, 7.694], [-7.115, -5.336, 7.694], [-2.939, -2.668, 7.694], [-7.115, -2.668, 7.694], [-2.939, -0.001, 7.694], [-7.115, -0.001, 7.694], [-2.08, -9.338, 8.477], [-6.256, -9.338, 8.477], [-2.08, -6.67, 8.477], [-6.256, -6.67, 8.477], [-2.08, -4.002, 8.477], [-6.256, -4.002, 8.477], [-2.08, -1.334, 8.477], [-6.256, -1.334, 8.477], [-2.08, -12.006, 8.477], [-6.256, 1.334, 8.477], [-1.277, -10.672, 9.29], [-5.452, -10.672, 9.29], [-1.277, -8.004, 9.29], [-5.452, -8.004, 9.29], [-1.277, -5.336, 9.29], [-5.452, -5.336, 9.29], [-1.277, -2.668, 9.29], [-5.452, -2.668, 9.29], [-1.277, 0.0, 9.29], [-5.452, 0.0, 9.29], [-3.36, -9.337, 9.774], [-7.536, -9.337, 9.775], [-3.361, -6.67, 9.774], [-7.535, -6.67, 9.776], [-3.362, -4.001, 9.774], [-7.536, -4.003, 9.774], [-3.361, -1.334, 9.774], [-7.536, -1.334, 9.773], [-3.36, -12.006, 9.773], [-7.536, 1.333, 9.773], [-8.345, -8.004, 10.582], [-4.169, -10.67, 10.578], [-8.346, -5.337, 10.581], [-4.17, -8.002, 10.581], [-8.346, -2.669, 10.577], [-4.173, -5.335, 10.579], [-8.348, -0.001, 10.577], [-4.174, -2.668, 10.578], [-8.347, -10.672, 10.578], [-4.171, 0.0, 10.578], [-0.859, -9.339, 11.358], [-5.034, -9.337, 11.355], [-0.859, -6.67, 11.355], [-5.036, -6.667, 11.357], [-0.861, -4.004, 11.353], [-5.036, -4.001, 11.36], [-0.862, -1.335, 11.353], [-5.036, -1.334, 11.355], [-0.859, -12.007, 11.356], [-5.035, 1.336, 11.351], [-3.019, -10.673, 11.915], [-7.195, -10.672, 11.911], [-3.019, -8.003, 11.915], [-7.194, -8.004, 11.92], [-3.019, -5.336, 11.91], [-7.193, -5.335, 11.916], [-3.022, -2.669, 11.912], [-7.194, -2.667, 11.91], [-3.02, -0.0, 11.912], [-7.198, -0.0, 11.912], [-1.99, -9.341, 12.656], [-6.162, -9.332, 12.651], [-1.991, -6.674, 12.649], [-6.164, -6.666, 12.656], [-1.994, -4.01, 12.644], [-6.17, -4.001, 12.655], [-1.999, -1.338, 12.642], [-6.172, -1.332, 12.644], [-1.991, -12.006, 12.649], [-6.17, 1.341, 12.639], [-1.498, -10.677, 13.551], [-5.677, -10.67, 13.546], [-1.496, -8.004, 13.547], [-5.661, -8.0, 13.546], [-1.511, -5.339, 13.552], [-5.683, -5.331, 13.561], [-1.5, -2.675, 13.539], [-5.692, -2.662, 13.558], [-1.5, -0.006, 13.545], [-5.669, 0.006, 13.532], [-5.852, -10.478, 16.897], [-10.136, -9.122, 17.08], [-8.767, -13.365, 16.34], [-12.9, -12.091, 16.455], [-9.212, -18.224, 16.816], [-5.189, -19.661, 18.007], [-10.441, -11.558, 16.386], [-6.289, -12.977, 16.442], [-9.594, -15.609, 17.23], [-5.43, -16.836, 17.743], [-11.286, -20.005, 16.654], [-6.973, -21.237, 16.606], [-3.807, -11.192, 18.685], [-7.836, -9.616, 18.64], [-5.89, -14.281, 18.884], [-10.017, -13.183, 18.815], [-7.415, -18.75, 18.793], [-11.157, -17.925, 18.682], [-7.554, -12.237, 18.657], [-11.663, -11.126, 18.709], [-7.736, -16.199, 18.784], [-11.699, -15.258, 18.772], [-9.259, -20.591, 18.729], [-5.038, -22.183, 18.79], [-7.133, -12.265, 21.172], [-11.308, -10.931, 21.172], [-8.525, -16.267, 21.172], [-4.349, -17.601, 21.172], [-9.916, -20.269, 21.172], [-5.741, -21.603, 21.172], [-7.815, -9.824, 21.172], [-11.99, -8.49, 21.172], [-9.206, -13.826, 21.172], [-5.031, -15.16, 21.172], [-10.598, -17.828, 21.172], [-6.423, -19.162, 21.172], [-5.045, -12.932, 22.596], [-9.22, -11.598, 22.596], [-6.437, -16.934, 22.596], [-10.612, -15.6, 22.596], [-7.829, -20.936, 22.596], [-12.004, -19.602, 22.596], [-5.727, -10.491, 22.596], [-9.902, -9.157, 22.596], [-7.119, -14.493, 22.596], [-11.294, -13.159, 22.596], [-8.51, -18.494, 22.596], [-4.335, -19.828, 22.596], [-6.437, -10.264, 24.954], [-10.612, -8.93, 24.954], [-7.829, -14.266, 24.954], [-12.004, -12.932, 24.954], [-9.22, -18.268, 24.954], [-5.045, -19.602, 24.954], [-8.51, -11.825, 24.954], [-4.335, -13.159, 24.954], [-9.902, -15.827, 24.954], [-5.727, -17.161, 24.954], [-11.294, -19.828, 24.954], [-7.119, -21.162, 24.954], [-4.349, -10.931, 26.378], [-8.525, -9.597, 26.378], [-5.741, -14.933, 26.378], [-9.916, -13.599, 26.378], [-7.133, -18.935, 26.378], [-11.308, -17.601, 26.378], [-6.423, -12.492, 26.378], [-10.598, -11.158, 26.378], [-7.815, -16.494, 26.378], [-11.99, -15.16, 26.378], [-9.206, -20.495, 26.378], [-5.031, -21.829, 26.378]]}, "notes_on_the_results": {"known_limit": "The work to part is the strained film's, while the metal's surface energy is the unstrained one. The contact angle, the cap on the work of adhesion and any interface energy therefore mix the two, and may be biased where the strain changes the film's area by over 5%, as it does in this cell. The size of that bias wasn't calculated. ", "warnings": ["The first layer's atoms have moved sideways against one another by 0.9 Å in rms, so that layer has turned or rearranged under the rest of the film, and the results are for that structure. In PET-MAD this placing takes 0.27 J/m² to part, against a median of 0.26 for all 16.", "Ga(010) is a costly face of α-Ga (1.32 J/m², against 0.75 for (100) by the same method), so it overstates how strongly gallium can hold."]}, "run_times": ["search of a film's placings with PET-MAD (192 atoms): 499 s on 16 vCPUs (AMD EPYC).", "r²SCAN+rVV10 relaxation of a slab, 5 runs (72 to 192 atoms): 73 to 525 s each on 16 vCPUs (AMD EPYC, Intel Xeon).", "r²SCAN+rVV10 levels of a slab (192 atoms): 95 s on 16 vCPUs (AMD EPYC)."]}